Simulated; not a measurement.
{"formula": "Cr3C2", "space_group": "Cmcm", "property": "phonon-limited electrical resistivity", "method": {"name": "An attempt at harmonic phonons and their coupling to the electrons by linear response in r²SCAN, without spin–orbit coupling, and then at the Boltzmann equation, whose result our own script scales to the converged plasma energy", "program": "dft", "known_error": "In our tests it gave 0.35 to 1.6 times the measured resistivities of 37 compounds, and typically 0.85 times."}, "notes": ["Spin fluctuations are left out, and if they are strong here they would add to the resistivity.", "The remaining notes are on the crystal's structure and ground state.", "A real form can lie above another if it is made at high pressure or temperature. DFT can also misrank two forms, as r²SCAN puts rutile above anatase, and hcp Co above bcc.", "r²SCAN puts the magnetic metals Cr, Fe and Co too low in energy beside many of their compounds, so one that has been made can seem unstable, most of all where that element is among its competing phases.", "r²SCAN can give a metal moments that are too large, or that the real one lacks, and can choose the wrong order."], "caution": "Some of these results are doubtful; see the notes after them.", "values": {"resistivity_300K_microohm_cm": null}, "structure": {"cell": {"a": 2.823, "b": 9.227, "c": 7.023}, "sites": [["Cr", "4c", 0, 0.102, 0.25], ["Cr", "8f", 0, 0.36, 0.0694], ["C", "4a", 0, 0, 0], ["C", "4c", 0, 0.7457, 0.25]], "relaxed_in": "r²SCAN", "starting_structure": "a calculated one from the Materials Project"}, "ground_state": {"method": "r²SCAN", "program": "dft", "energy_above_hull_meV_per_atom": 27, "magnetic_order": "antiferromagnetic"}, "notes_on_the_results": {"notes": ["No value is given. The ground state has moments, which a run in PBEsol didn't keep, and this calculation is of the crystal without them.", "The run's numbers follow all the same. They may be far off.", "The DFT code relaxed the crystal again in r²SCAN, where its volume is 3.6% smaller and its cell's proportions change by 2%. Linear response gave its harmonic phonons and their coupling to the electrons, on a mesh that stands for a supercell 11 Å wide. The electrons' smearing of 0.4 eV, with which the phonons were calculated, can hide a weak charge-density wave. For the sums over the Fermi surface, the phonons and their coupling were interpolated onto a much denser mesh.", "By the Boltzmann equation, phonons give a perfect crystal 40.4 μΩ cm at 300 K, as the inverse of its mean conductivity. It is 33.7 along a, 54.1 along b and 38.4 along c.", "Carriers, in r²SCAN: a plasma energy of 3.87 eV, 0.61 states per eV per atom at the Fermi level, and a root mean square speed of 0.29 × 10⁶ m/s. The plasma energy is a root mean square over directions. It is 4.38 along a, 3.28 along b and 3.86 along c.", "Scattering: λ = 0.58, and λ_tr = 0.62 with each collision counted by how much it turns the current. Half of λ_tr comes from phonons under 28.1 meV. The lifetime, by Drude's formula, is 8.10 fs.", "In μΩ cm, the resistivity is 1207 λ_tr over the square of the plasma energy in eV, times 0.86 for how fully 300 K excites the phonons, and times 0.94 for the rest: the current favours the states that scatter least, and the bands change within kT of the Fermi level. With only the temperature and the phonons' excitation changed, as in Ziman's formula, it rises by 0.421% per K at 300 K, and falls to 3.55 μΩ cm at 77 K, where that formula errs high. Half of the resistivity at 77 K comes from phonons under 20.2 meV.", "The mean free path, weighted by the current, is 2.93 nm. That is so short that a real crystal's resistivity would begin to saturate, below this value. A square wire 8 nm wide along a, the best of three directions at right angles, would have 42.2 μΩ cm, if its walls scatter every electron diffusely. Wires in other directions may differ: in our two tests on cubic metals, they gave up to 7% more in NiAl, and about twice as much in ReO₃.", "By Drude's formula, the resistivity is scaled from the plasma energy on the Fermi surface's mesh to the converged one. The mean free path isn't scaled, and its change with the mesh isn't given. With an eighth of the points on the mesh for the Fermi surface, the resistivity comes out within 1%, and the wire's differs by 1%. The full mesh's density of states is within 3% of the converged one. The phonons' own mesh wasn't refined. At q = (0, 0, 0.5), q = (0, 1, 0.5), q = (0.5, 0.5, 0), q = (0.5, 0.5, 0.5) and q = (0.5, 0.5, 1) in the reciprocal axes of the cell that is given, where a distortion would double the primitive cell, the phonons are merely interpolated, so an instability there could be missed.", "The remaining notes are on the crystal's structure and ground state.", "The crystal lies 27 meV per atom above another structure of this formula, a measured one (COD 9009906) in space group Pnma."]}, "run_times": {"this_property": ["r²SCAN single point, 2 runs (10 atoms): 7 s (96 k-points) and 18 s (960 k-points) on 4 vCPUs (AMD EPYC).", "r²SCAN relaxation (10 atoms, 432 k-points, 7 steps): 10 s on 16 vCPUs (AMD EPYC).", "r²SCAN DFPT electron–phonon coupling with its ground state, Boltzmann resistivity and Eliashberg equations (10 atoms, 540 k-points, 20-point q-mesh, 10,240-point fine k- and q-mesh): 2.4 h on 60 vCPUs (Intel Xeon).", "Together these used 145 vCPU-hours."]}}